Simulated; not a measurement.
{"formula": "Zn2VN3", "space_group": "Cmc2_1", "property": "point defect", "of": {"defect": "N vacancy", "site": ["N", "8b", 0.1524, 0.1803, 0.3869]}, "method": {"name": "HSE06 supercell at one k-point, with the atoms held where r²SCAN left them after a search in PBEsol, and corrected for its size, with a higher spin's energy counted from its closed shell's by a second code", "program": "VASP 6.6.1, with our DFT code for the band gap and the permittivities, our DFT code for the energy of a higher spin against its closed shell, and pydefect 0.10.1 for the correction", "known_error": "Seven anion vacancies' levels were 0.5 eV from measured ones on average. None of those checks against measurement had a state whose energy was counted from its closed shell's by a second code, as one is here."}, "notes": ["Charges from +3 to −1 were calculated, in a supercell of 72 atoms whose images lie 9.5 Å apart. There, at one mean-value k-point, away from Γ, VASP relaxed eleven defect structures with PBEsol, and then, with r²SCAN, the best at each charge that the defect held. A relaxation stops, often at its first step in the second functional, once it is predicted to gain under 4 meV more in the first or 8 meV in the second, and that gain is counted. One that runs out of steps may have up to 50 meV left. The size correction (after Kumagai and Oba) uses a static permittivity of 14.6 to 17.3 by axis. Of two sites it is on the one that is lowest at a charge of +3, by 1.20 eV in PBEsol. Its other charges were started only there, and on another site its levels may differ.", "The remaining notes are on the crystal's structure and ground state.", "The gap in r²SCAN is typically 20 to 30% too narrow, by our tests."], "caution": "Some of these results are doubtful; see the notes after them.", "values": {"host_band_gap_eV": 2.35, "stable_charges": [2, 1, 0, -1], "transition_levels": [{"charges": "+2/+1", "above_valence_band_eV": 0.93, "below_conduction_band_eV": 1.41}, {"charges": "+1/0", "above_valence_band_eV": 1.56, "below_conduction_band_eV": 0.79}, {"charges": "0/-1", "above_valence_band_eV": 1.93, "below_conduction_band_eV": 0.42}]}, "structure": {"cell": {"a": 9.475, "b": 5.555, "c": 5.225}, "sites": [["Zn", "8b", 0.1665, 0.1642, 0], ["V", "4a", 0, 0.337, 0.4885], ["N", "4a", 0, 0.3548, 0.8453], ["N", "8b", 0.1524, 0.1803, 0.3869]], "relaxed_in": "r²SCAN", "starting_structure": "a calculated one from the Materials Project"}, "ground_state": {"method": "r²SCAN", "program": "our DFT code", "energy_above_hull_meV_per_atom": 0, "magnetic_order": "none"}, "notes_on_the_results": {"notes": ["VASP then ran HSE06 on five of the defect's structures and on the perfect cell, with the atoms held. Those are the states that were stable in r²SCAN or might become so, and the hybrid hasn't tested any other charge. The valence-band top is the perfect cell's highest level, moved by r²SCAN's step from its k-point to the true top, and the gap of 2.3 eV is HSE06's by our DFT code.", "As the Fermi level rises through the gap, the defect's charge goes from +2 to +1, then 0, then −1. (+2/+1) lies 0.93 eV above the valence-band top and 1.41 eV below the conduction-band bottom. (+1/0) lies 1.56 eV above the valence-band top and 0.79 eV below the conduction-band bottom. (0/−1) lies 1.93 eV above the valence-band top and 0.42 eV below the conduction-band bottom.", "At a charge of +2, with one unpaired electron and 75% of the atoms' spin on one V, its nearest V (at first 1.77 Å away) moves about 0.1 Å outwards, and its 3 nearest Zn (at first 2.02 Å away) move about 0.35 Å outwards. At a charge of +1, its nearest V (at first 1.77 Å away) moves by under 0.05 Å on average, and its 3 nearest Zn (at first 2.02 Å away) move about 0.1 Å inwards. At a charge of 0, with one unpaired electron and 78% of the atoms' spin on one V, its nearest V (at first 1.77 Å away) moves by under 0.05 Å on average, and its 3 nearest Zn (at first 2.02 Å away) move about 0.15 Å inwards. At a charge of −1, with two unpaired electrons and 79% of the atoms' spin on one V, its nearest V (at first 1.77 Å away) moves about 0.05 Å inwards, and its 3 nearest Zn (at first 2.02 Å away) move about 0.2 Å inwards.", "Where a closed shell's last filled and first empty orbitals lay close in energy and were at least partly localised, our DFT code relaxed it in r²SCAN both without spin and as a triplet. For the charge of −1, where they lay 0.20 eV apart, the triplet was then relaxed in VASP too, and there it lies 1.05 eV lower than the closed shell once the spread carriers have moved with the band edges (0.35 eV lower before), and so takes its place. Our DFT code then ran HSE06 on both spins, each held at its own structure in r²SCAN. The higher spin's energy is VASP's for the closed shell plus our DFT code's difference, and its atoms' spins are our DFT code's, by Hirshfeld's partition. In HSE06 the triplet at −1 is 0.94 eV lower than the closed shell, and takes its place. No state with opposed spins and no net moment was sought.", "At a charge of −1, HSE06 leaves a force of 1.1 eV/Å, net of any in the perfect cell, on an atom, so that state might gain up to some tenths of an eV by relaxing.", "Each charge's spin was chosen at a k-point that splits degenerate levels, and in PBEsol unless another came close there or a triplet was run as above, so a higher one may be the true one."]}, "run_times": {"this_property": ["Our DFT code, r²SCAN single point (12 atoms, 72 k-points): 14 s on 4 vCPUs (Intel Xeon).", "Our DFT code, HSE06 single point with band energies (12 atoms, 5×5×5 k-mesh, bands at 5 k-points): 86 s on 16 vCPUs (AMD EPYC).", "Our DFT code, r²SCAN single point with band energies (12 atoms, 126 k-points, bands at 4 k-points): 11 s on 4 vCPUs (Intel Xeon 6975P-C).", "Our DFT code, r²SCAN DFPT Γ-point phonons, permittivity and Born charges with their ground state (12 atoms, 5×5×5 k-mesh, further k-points of its own for the field's response): 2.1 min on 4 vCPUs (Intel Xeon 6975P-C).", "pydefect, finite-size charge corrections, 20 runs: 2 to 4 s each on 4 vCPUs, summing to 47 s.", "Our DFT code, r²SCAN relaxation of a supercell's atoms, to compare its spins, 2 runs (71 atoms, 1 k-point): 43 s (2 steps) and 2.6 min (spin-polarised, 4 steps) on 4 vCPUs (Intel Xeon).", "Our DFT code, HSE06 single point of a supercell, to compare its spins, 2 runs (71 atoms, 1 k-point): 99 s and 8.1 min (spin-polarised) on 4 vCPUs (Intel Xeon).", "Its runs, timed or not, include those on the perfect crystal, and the semilocal search for the defect's structures."]}}